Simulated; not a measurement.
{"material": "amorphous SiO₂/largely crystalline HfO₂ with an oxide layer of 50% Sn and 50% Zr", "family": "dipole layers between amorphous silica and largely crystalline hafnia", "design": {"dopant": "Zr", "codopant": "Sn", "share": 50}, "added_cations_1e14_per_cm2": {"Sn": 3.63, "Zr": 3.63}, "method": "Learned potentials made this structure. NEP89 quenched the two films, and PET-MAD relaxed them, and then, with every mass set to 25 u, melted the middle of the stack at 5000 K, held it at 3200 K for 4.5 ps, cooled it to 1400 K in 9 ps and then to 100 K, and relaxed it. r²SCAN at 500 eV (PAW, Γ point, dipole correction) then relaxed it for up to 12 steps, towards 0.12 eV/Å. Atoms tagged 0 stayed where the potentials put them, and those tagged 2 moved as one body. The undoped stacks' and crystalline oxides' values were calculated beforehand in the DFT code, with the same PAW files. A threshold shift is the vacuum step of a blank, which is the same stack with a layer of HfO₂, less this stack's.", "check_against_measurements": "This method missed its check: for six elements, differences between mean shifts were 0.32 V off, where 0.25 was allowed and predicting no change gives 0.44. That supports a large change's direction, and not its size. The other quantities are unchecked. No measured shift was compared for Sn. No measured shift was compared for Zr.", "limits": "There is no silicon channel, gate metal or fixed charge, and the layer was put at the interface by hand. The potentials have no explicit long-range electrostatics. PET-MAD's energies favour large dipoles more than r²SCAN's do, so it probably exaggerates differences between layers. The slab's free faces can set its gap. The melt's height is fixed by an assumed volume for each oxide, which the added thickness mostly repeats.", "note": "This is one small glass. Its step scatters from glass to glass by 0.6 to 1.2 V, depending on the layer, so only the mean of many is a prediction. A state's shares are as the DFT code divides it among the atoms, and another division would give other shares.", "zero_of_the_shifts": "The blank only adds HfO₂ to HfO₂, which should shift nothing, yet its vacuum step lies 0.26 ± 0.05 V from that of the stack with no layer, for an unknown cause. So the zero of these shifts is unsure by about that much, and those from the blank were mostly more negative than the measured ones. This layer's mean shift is negative from the blank and positive from the stack with no layer, so the calculation doesn't show which way it moves a threshold.", "threshold_shift_of_all_cells_V": {"mean": -0.092, "standard_error": 0.066, "cells": 121, "mean_from_the_stack_with_no_layer": 0.193}, "r2SCAN": {"vacuum_step_hafnia_less_silica_eV": -1.665, "slab_gap_eV": 3.668, "highest_filled_state_shares": {"Si": 0.01, "O": 0.96, "Hf": 0.01, "Zr": 0.01, "Sn": 0.01}, "lowest_empty_state_shares": {"Si": 0.01, "O": 0.56, "Hf": 0.1, "Zr": 0.05, "Sn": 0.28}, "threshold_shift_V": -0.188, "largest_force_left_eV_per_angstrom": 0.335, "dopants": {"Sn": {"effective_coordination_number": 5.28, "oxygen_bond_angstrom": 2.055, "share_of_its_oxygens_on_Si": 0.15, "share_of_its_oxygens_on_Hf": 0.75}, "Zr": {"effective_coordination_number": 5.4, "oxygen_bond_angstrom": 2.102, "share_of_its_oxygens_on_Si": 0.48, "share_of_its_oxygens_on_Hf": 0.43}}, "Si_O_Si_bridges": 42, "oxygens_on_one_Si": 12, "O_O_bonds": 0}, "structure_from_the_learned_potentials": {"cell_angstrom": [10.5, 10.5, 29.0], "elements": "Si Si Si O O O O O Si O O O O O O O O O Si O Si O O O Si O O O O O Si O Si O O Si Si O Si Si Si O O O Si O O O Si O O Si O Si Si O O O O O O O O Si O O O Si Si O Si Si Hf O O Hf Hf O Hf O O O O O O Hf O Hf O Hf Hf O O Hf Hf O O O O Hf O O Hf O O O O Hf Hf Hf O Hf O O O O O Hf O O O O O Hf O Hf Hf O Hf O O O Hf O Hf O O O O O Hf O O O Zr Zr O O Zr O Sn O Sn O O O Sn Sn Zr O O O O O O O O O", "tags": "101000110010010110110100101010110101100011110110011011010001100101011000122122212221121222221212122211121121112211112121112121221111222221211121111111111111111111111111", "positions_angstrom": [[6.071, 9.276, 10.687], [5.356, 6.507, 5.816], [5.618, 1.39, 9.109], [4.18, 5.397, 5.655], [1.628, 4.806, 5.583], [1.114, 8.47, 7.75], [4.144, 4.956, 10.086], [2.459, 9.408, 16.532], [8.049, 5.33, 6.027], [6.78, 2.412, 8.48], [10.119, 1.893, 12.925], [6.089, 2.103, 5.964], [2.906, 4.525, 7.879], [0.193, 5.03, 11.868], [0.042, 10.028, 5.951], [8.533, 3.585, 11.648], [4.919, 9.8, 11.727], [6.75, 5.894, 5.222], [2.997, 5.573, 9.103], [6.318, 0.015, 9.613], [1.043, 8.726, 6.157], [5.459, 8.083, 9.74], [2.514, 9.02, 5.598], [9.442, 9.755, 8.284], [0.625, 0.955, 9.498], [4.476, 9.098, 7.502], [1.21, 1.087, 15.081], [7.927, 3.803, 6.536], [3.109, 0.843, 12.484], [8.487, 1.21, 6.733], [9.129, 5.099, 11.339], [0.742, 9.84, 9.882], [0.017, 8.71, 8.907], [1.234, 7.436, 12.211], [3.513, 2.834, 5.942], [3.23, 1.784, 11.093], [9.121, 2.019, 11.672], [0.571, 7.324, 5.497], [4.574, 1.642, 6.315], [4.758, 7.742, 8.336], [4.051, 4.58, 11.669], [9.87, 1.606, 10.308], [4.695, 1.856, 10.391], [5.537, 4.322, 12.203], [0.358, 5.767, 5.936], [2.035, 1.574, 10.046], [9.622, 8.325, 13.399], [5.62, 6.753, 7.398], [9.351, 6.058, 8.462], [1.696, 5.824, 10.025], [9.029, 5.068, 9.688], [4.083, 9.208, 5.921], [3.134, 3.197, 11.902], [1.512, 5.961, 11.642], [9.804, 0.37, 7.155], [9.742, 7.4, 9.332], [4.896, 7.964, 5.196], [0.142, 5.61, 7.557], [4.504, 1.344, 7.92], [7.21, 8.725, 11.641], [1.428, 9.122, 14.228], [0.369, 1.413, 7.86], [4.37, 0.25, 5.497], [4.568, 0.138, 13.04], [9.456, 5.36, 5.201], [0.58, 6.605, 14.712], [3.315, 7.041, 8.502], [0.619, 7.846, 13.671], [1.162, 9.991, 15.579], [8.207, 6.273, 7.348], [3.06, 4.377, 6.256], [7.349, 2.369, 6.944], [4.57, 10.13, 19.722], [9.88, 5.173, 23.747], [6.383, 7.98, 23.803], [8.219, 9.89, 19.702], [1.133, 9.131, 23.372], [9.882, 10.422, 23.748], [8.13, 3.88, 23.376], [2.952, 6.304, 20.15], [1.132, 7.661, 21.981], [1.13, 5.136, 21.789], [2.88, 5.173, 23.743], [7.752, 5.98, 17.843], [9.934, 4.36, 16.162], [2.882, 1.297, 22.273], [6.429, 0.797, 16.6], [8.133, 9.13, 23.376], [6.378, 2.73, 23.804], [6.38, 1.294, 22.278], [1.131, 3.881, 23.371], [8.129, 2.409, 21.99], [2.514, 3.917, 16.961], [2.882, 6.547, 22.273], [9.895, 2.019, 18.278], [4.64, 10.386, 21.79], [2.829, 8.972, 19.293], [2.882, 7.983, 23.798], [4.637, 5.137, 21.791], [4.632, 3.88, 23.374], [4.706, 6.166, 18.042], [4.894, 8.704, 17.419], [2.744, 2.385, 18.427], [8.132, 7.66, 21.987], [6.433, 6.354, 20.084], [8.347, 3.332, 18.528], [8.13, 5.133, 21.793], [3.026, 7.642, 17.556], [8.023, 5.015, 19.632], [4.597, 4.885, 19.719], [4.634, 7.661, 21.985], [9.879, 1.294, 22.276], [9.998, 9.02, 19.704], [2.881, 3.793, 19.889], [10.254, 9.633, 16.298], [7.336, 6.39, 14.894], [8.13, 10.384, 21.794], [6.488, 2.281, 18.337], [6.381, 5.171, 23.75], [9.928, 1.076, 20.14], [6.411, 3.878, 16.614], [7.479, 9.278, 14.794], [1.13, 10.386, 21.789], [10.138, 2.6, 14.768], [9.884, 7.982, 23.799], [1.139, 10.13, 19.708], [4.635, 9.131, 23.374], [1.129, 2.41, 21.982], [1.251, 5.22, 19.627], [7.662, 1.409, 12.035], [6.24, 1.065, 20.044], [9.861, 5.866, 20.102], [6.383, 6.544, 22.277], [4.632, 2.411, 21.984], [9.88, 6.545, 22.275], [6.382, 10.421, 23.752], [2.883, 10.423, 23.742], [9.307, 1.613, 16.294], [2.879, 2.733, 23.797], [1.202, 0.949, 18.146], [6.423, 7.531, 18.305], [2.865, 1.006, 20.192], [9.882, 2.732, 23.801], [6.283, 8.941, 19.811], [7.793, 7.798, 13.393], [4.424, 4.576, 16.393], [4.41, 9.793, 14.389], [1.358, 3.702, 14.554], [2.929, 2.425, 14.263], [3.182, 6.299, 15.988], [7.99, 4.924, 15.974], [4.616, 3.347, 18.166], [4.608, 10.46, 16.277], [0.683, 3.47, 18.781], [8.274, 6.148, 12.141], [4.172, 3.947, 14.559], [1.303, 5.302, 15.985], [8.259, 10.208, 16.325], [6.748, 2.934, 13.003], [4.323, 0.829, 18.169], [3.637, 1.674, 15.916], [8.132, 3.408, 14.416], [8.192, 0.788, 18.312], [2.966, 5.602, 12.325], [5.302, 1.555, 13.428], [6.339, 3.803, 19.865], [7.873, 8.817, 17.828], [1.387, 6.36, 17.87]]}, "structure_after_r2SCAN": {"cell_angstrom": [10.5, 10.5, 29.0], "elements": "Si Si Si O O O O O Si O O O O O O O O O Si O Si O O O Si O O O O O Si O Si O O Si Si O Si Si Si O O O Si O O O Si O O Si O Si Si O O O O O O O O Si O O O Si Si O Si Si Hf O O Hf Hf O Hf O O O O O O Hf O Hf O Hf Hf O O Hf Hf O O O O Hf O O Hf O O O O Hf Hf Hf O Hf O O O O O Hf O O O O O Hf O Hf Hf O Hf O O O Hf O Hf O O O O O Hf O O O Zr Zr O O Zr O Sn O Sn O O O Sn Sn Zr O O O O O O O O O", "tags": "101000110010010110110100101010110101100011110110011011010001100101011000122122212221121222221212122211121121112211112121112121221111222221211121111111111111111111111111", "positions_angstrom": [[6.111, 9.277, 10.589], [5.356, 6.507, 5.816], [5.624, 1.391, 9.087], [4.18, 5.397, 5.655], [1.628, 4.806, 5.583], [1.114, 8.47, 7.75], [4.181, 4.992, 10.014], [2.441, 9.266, 16.166], [8.049, 5.33, 6.027], [6.78, 2.412, 8.48], [10.08, 1.816, 12.747], [6.089, 2.103, 5.964], [2.906, 4.525, 7.879], [0.184, 4.988, 11.878], [0.042, 10.028, 5.951], [8.477, 3.584, 11.568], [4.909, 9.746, 11.579], [6.75, 5.894, 5.222], [2.997, 5.571, 9.071], [6.353, 0.016, 9.538], [1.043, 8.726, 6.157], [5.518, 8.044, 9.707], [2.514, 9.02, 5.598], [9.442, 9.755, 8.284], [0.568, 0.972, 9.496], [4.476, 9.098, 7.502], [1.538, 1.201, 14.776], [7.927, 3.803, 6.536], [3.094, 0.82, 12.365], [8.487, 1.21, 6.733], [9.12, 5.075, 11.316], [0.74, 9.859, 9.877], [0.017, 8.71, 8.907], [1.165, 7.449, 11.912], [3.513, 2.834, 5.942], [3.206, 1.815, 11.041], [8.988, 2.0, 11.58], [0.571, 7.324, 5.497], [4.574, 1.642, 6.315], [4.758, 7.742, 8.336], [4.103, 4.619, 11.58], [9.719, 1.56, 10.207], [4.674, 1.83, 10.348], [5.626, 4.398, 12.024], [0.358, 5.767, 5.936], [1.94, 1.675, 10.067], [9.654, 8.333, 13.382], [5.62, 6.753, 7.398], [9.351, 6.058, 8.462], [1.667, 5.69, 9.964], [9.034, 5.067, 9.677], [4.083, 9.208, 5.921], [3.242, 3.218, 11.879], [1.501, 5.915, 11.563], [9.804, 0.37, 7.155], [9.743, 7.399, 9.33], [4.896, 7.964, 5.196], [0.142, 5.61, 7.557], [4.504, 1.344, 7.92], [7.28, 8.778, 11.537], [1.547, 9.299, 13.751], [0.369, 1.413, 7.86], [4.37, 0.25, 5.497], [4.525, 0.094, 12.862], [9.456, 5.36, 5.201], [0.934, 6.766, 14.468], [3.315, 7.041, 8.502], [0.724, 7.957, 13.401], [1.374, 10.084, 15.171], [8.207, 6.273, 7.348], [3.06, 4.377, 6.256], [7.349, 2.369, 6.944], [4.964, 10.154, 19.337], [10.308, 5.194, 23.351], [6.811, 8.001, 23.406], [8.535, 10.021, 19.298], [1.561, 9.152, 22.975], [10.31, 10.444, 23.352], [8.558, 3.902, 22.98], [3.358, 6.323, 19.778], [1.56, 7.682, 21.585], [1.558, 5.158, 21.393], [3.308, 5.195, 23.346], [8.251, 6.151, 17.513], [10.301, 4.554, 15.758], [3.31, 1.319, 21.876], [6.928, 1.2, 15.969], [8.562, 9.151, 22.98], [6.806, 2.752, 23.407], [6.809, 1.315, 21.882], [1.559, 3.902, 22.974], [8.557, 2.431, 21.593], [3.019, 3.844, 16.266], [3.31, 6.569, 21.876], [10.323, 2.094, 17.899], [5.068, 10.408, 21.394], [3.234, 9.028, 18.866], [3.31, 8.005, 23.402], [5.065, 5.159, 21.395], [5.06, 3.902, 22.977], [5.129, 6.266, 17.669], [5.243, 8.814, 16.978], [3.186, 2.369, 17.92], [8.56, 7.682, 21.59], [6.839, 6.412, 19.693], [8.845, 3.426, 18.27], [8.559, 5.155, 21.396], [3.361, 7.787, 17.056], [8.453, 5.108, 19.27], [4.992, 4.956, 19.329], [5.062, 7.683, 21.588], [10.307, 1.316, 21.879], [10.344, 9.13, 19.252], [3.297, 3.829, 19.414], [10.428, 9.762, 15.812], [7.264, 6.491, 14.832], [8.559, 10.406, 21.397], [6.89, 2.401, 18.031], [6.809, 5.192, 23.354], [10.342, 1.153, 19.741], [6.894, 4.031, 16.469], [7.376, 9.4, 14.652], [1.558, 10.408, 21.392], [10.396, 2.792, 14.404], [10.313, 8.004, 23.403], [1.513, 10.164, 19.3], [5.063, 9.152, 22.977], [1.557, 2.431, 21.585], [1.692, 5.221, 19.227], [7.537, 1.46, 12.06], [6.824, 1.084, 19.754], [10.307, 5.887, 19.711], [6.811, 6.566, 21.88], [5.06, 2.433, 21.587], [10.309, 6.567, 21.878], [6.81, 10.442, 23.355], [3.311, 10.445, 23.345], [9.707, 1.795, 15.942], [3.308, 2.755, 23.4], [1.596, 0.956, 17.744], [6.811, 7.6, 17.891], [3.315, 1.046, 19.737], [10.31, 2.754, 23.404], [6.654, 8.973, 19.418], [7.809, 7.856, 13.269], [4.952, 4.755, 16.072], [4.477, 9.724, 14.212], [1.683, 3.804, 14.139], [3.249, 2.475, 14.282], [3.612, 6.351, 15.552], [8.366, 5.098, 15.683], [5.002, 3.454, 17.748], [5.303, 10.549, 15.836], [1.213, 3.516, 18.186], [8.308, 6.159, 12.133], [4.937, 3.73, 14.374], [1.723, 5.373, 15.584], [8.564, 10.393, 15.925], [6.688, 3.039, 13.06], [5.143, 0.925, 17.856], [3.861, 1.483, 15.912], [8.362, 3.608, 14.188], [8.546, 0.905, 17.875], [2.985, 5.628, 12.241], [5.234, 1.498, 13.34], [6.735, 3.867, 19.486], [8.157, 8.99, 17.402], [1.869, 6.315, 17.467]]}, "run_times": ["melt and quench of 2 cells with the learned potential PET-MAD, 64 runs (168 atoms): 2,034 to 7,077 s each on 4 vCPUs (AMD EPYC, Intel Xeon).", "r²SCAN relaxation, 127 runs (168 atoms): 129 to 1,223 s each on 16 vCPUs (AMD EPYC, Intel Xeon).", "HSE06 single point, 4 runs (168 atoms): 592 to 696 s each on 16 vCPUs (AMD EPYC, Intel Xeon)."]}